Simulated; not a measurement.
{"formula": "Ca4Mn2O7", "space_group": "Cmce", "property": "orbital make-up of the electronic states", "method": {"name": "r²SCAN+U (U = 1.7 eV on Mn), with Löwdin's projections of the states", "program": "our DFT code", "known_error": "In our tests on eleven compounds of Cr to Ni, VASP's U, which acts on other orbitals than our DFT code's, gave the d states 1 to 9 points more of the valence edge, in one made the lowest empty state another band's, and moved the d states' centre up by up to 0.4 eV and the anion's p down by up to 0.6 in the five where those were compared, while another choice of orbitals often changes a share by 10 to 60% of itself."}, "notes": ["Our DFT code projects the states on free atoms' orbitals, made orthogonal by Löwdin's method, and our own script averages over energy, so counts and shares are approximate.", "A shell's centre is the mean energy of the middle 80% of its filled states, over all its element's atoms, and its marks are the means around their 10% and 90% points. Its count includes its share of the bonds, so a formally empty shell has one too.", "What a shell has below the lowest energy that is counted, as in the 2s bands of N, O and F, is left out, so its count can be short.", "Energies are from the valence-band top, and states are counted down to −12 eV. A shell may have gaps between its marks, so its centre is a mean and needn't be a level. Weight in a distant band can pull a mark far out, and the centre too.", "The U lowers the filled states of the shell that it acts on and raises the empty ones, so these figures depend on its size.", "The shares of the highest filled and the lowest empty state are means over any states that are degenerate with them. Those within 0.3 eV can differ, since a flatter band nearby can outweigh that state.", "The rest of the states lies in shells that aren't named, such as most elements' outer s, or in no orbital, as between the atoms. Most metals' empty p shells aren't projected on, so their neighbours' counts and shares take in part of that weight.", "The empty d shell of Ca is projected on for the shares, and not for the counts.", "The d shell of Ca is wide enough to take in part of the neighbours' states, so its weight in the filled states can be too high.", "The remaining notes are on the crystal's structure and ground state.", "In our tests on oxides, the gap in r²SCAN with a U missed measured ones by 0.5 eV on average, and was about as often too wide as too narrow.", "r²SCAN+U can choose the wrong magnetic order, or give one to a crystal that really has none."], "caution": "The crystal's structure or ground state is in some doubt; see the notes after the results.", "structure": {"cell": {"a": 12.224, "b": 5.266, "c": 10.055}, "sites": [["Ca", "16g", 0.1516, 0.2128, 0.1246], ["Mn", "8f", 0, 0.2297, 0.376], ["O", "4a", 0, 0, 0], ["O", "8f", 0, 0.0853, 0.6998], ["O", "16g", 0.1604, 0.2297, 0.3809]], "relaxed_in": "r²SCAN+U (U = 1.7 eV on Mn)", "starting_structure": "a calculated one from the Materials Project"}, "values": {"filled_shells": {"Mn 3d": {"electrons_per_atom": 5.0, "centre_eV": -3.53, "lower_mark_eV": -5.5, "upper_mark_eV": -0.9}, "O 2p": {"electrons_per_atom": 5.3, "centre_eV": -2.77, "lower_mark_eV": -5.0, "upper_mark_eV": -1.2}}, "shares_within_0.3_eV_of_the_valence_band_top_percent": {"O 2p": 50, "Mn 3d": 42, "Ca 3d": 2, "the rest": 6}, "shares_within_0.3_eV_of_the_conduction_band_bottom_percent": {"Mn 3d": 59, "O 2p": 30, "Ca 3d": 3, "the rest": 8}, "shares_of_the_highest_filled_state_percent": {"O 2p": 52, "Mn 3d": 42, "Ca 3d": 1, "the rest": 5}, "shares_of_the_lowest_empty_state_percent": {"Mn 3d": 59, "O 2p": 28, "Ca 3d": 4, "the rest": 8}}, "ground_state": {"method": "r²SCAN+U", "program": "our DFT code", "energy_above_hull_meV_per_atom": 28, "magnetic_order": "antiferromagnetic"}, "notes_on_the_results": {"notes": ["The remaining notes are on the crystal's structure and ground state.", "The electrons with a U may settle in several states, and this is the lowest that a search found in this cell."]}, "run_times": {"this_property": ["Our DFT code, r²SCAN+U single point with density of states, 2 runs (26 atoms, 75 k-points, 864-point k-mesh for the density of states, spin-polarised): 2.9 to 3.5 min each on 16 vCPUs (AMD EPYC).", "Of these, the runs added for the analysis of the shells (methods run: r²SCAN+U) used 46 vCPU-minutes.", "Of these, the runs added for the analysis of the band edges (methods run: r²SCAN+U) used 56 vCPU-minutes.", "A calculation may also rest on runs that weren't added for it."]}}